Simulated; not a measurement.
{"formula": "FeP2", "space_group": "Pnnm", "property": "point defect", "of": {"defect": "S on P's site"}, "method": {"name": "r²SCAN supercell at one k-point, searched from several starting structures in PBEsol, corrected for its size, and set against HSE06's band edges", "program": "VASP 6.6.1, with our DFT code for the band edges and the permittivity, and pydefect 0.10.1 for the correction"}, "notes": ["Charges from +1 to −1 were calculated, in a supercell of 72 atoms whose images lie 9.9 Å apart. There, at one mean-value k-point, away from Γ, VASP relaxed ten defect structures with PBEsol, and then, with r²SCAN, the best at each charge that the defect held. A relaxation stops, often at its first step in the second functional, once it is predicted to gain under 4 meV more in the first or 8 meV in the second, and that gain is counted. One that runs out of steps may have up to 50 meV left. The size correction (after Kumagai and Oba) uses a static permittivity of 27 to 37 by axis.", "Only the nearest neighbours are listed, so longer bonds may be left out. HSE06 may make the gap of a non-magnetic compound of Fe far too wide, as it does pyrite's by over 1 eV, so levels may lie nearer one edge or both than is given. The edges' error also passes into the formation energies of charged states, and of those with a shallow or localised carrier."], "caution": "Some of these results are doubtful; see the notes after them.", "structure": {"cell": {"a": 4.928, "b": 5.633, "c": 2.718}, "sites": [["Fe", "2a", 0, 0, 0], ["P", "4g", 0.1713, 0.3692, 0]], "relaxed_in": "r²SCAN", "starting_structure": "a calculated one from the Materials Project"}, "values": {"host_band_gap_eV": 1.57, "stable_charges": [1, 0], "further_charges_may_be_stable": true, "transition_levels": [{"charges": "+1/0", "above_valence_band_eV": null, "below_conduction_band_eV": null}], "formation_energy_with_fermi_level_at_valence_band_top_eV": {"+1": -0.7, "0": null}, "formation_energy_with_fermi_level_in_mid_gap_eV": 0.08, "growth_for_these_energies": {"favours_the_defect": "most", "chemical_potentials_from_elements_at_0_K_eV": {"S": -0.56, "P": -0.37}, "in_equilibrium_with": ["solid FePS from our own calculations"]}}, "ground_state": {"method": "r²SCAN", "program": "our DFT code", "energy_above_hull_meV_per_atom": 0, "magnetic_order": "none"}, "notes_on_the_results": {"notes": ["Aligned by the mean electrostatic potential, HSE06's valence-band top lies 0.52 eV below r²SCAN's, and its conduction-band bottom 0.40 eV above r²SCAN's, whose gap is 0.65 eV with the supercell's settings. Unless it is said below, a deep level stays put while those edges move, so its depth changes by that edge's shift.", "The level (+1/0) isn't settled: at a charge of 0, not every starting structure settled in the search for a distortion that traps its electron. It isn't known whether the defect can turn negative.", "At a charge of +1, it has 3 Fe at 2.19 to 2.25 Å and 3 P at 2.28 to 2.78 Å, where P had 3 Fe at 2.24 Å and 3 P at 2.24 to 2.72 Å.", "At a charge of −1 the extra electrons spread widely from each of the search's usual starting structures that settled in PBEsol, whose conduction band lies too low. So four distorted starting structures were relaxed again at a k-point where that band lies 0.29 eV higher. None gave a settled structure with those electrons localised in the gap. A DX centre isn't ruled out.", "These further numbers aren't settled. With a calculated band mass of 1.2 free-electron masses, a hydrogen-like model would bind the electron at a charge of 0 by roughly 0.018 eV.", "These numbers aren't settled, and are only for information. With the Fermi level at the valence-band top, the formation energy came out at 0.85 eV or less at a charge of 0. A bound isn't a run's energy, but that of the next charge with a weakly bound carrier added.", "With the Fermi level less than 0.70 eV above the valence-band top its energy is below zero, so it would form until it had pushed the Fermi level back.", "The remaining notes are on the crystal's structure and ground state.", "At its size, the gap in r²SCAN is typically 20 to 40% too narrow, by our tests, and can be under half the real one."], "on_the_method": {"known_error": "Twenty donors' levels were 0.15 eV from measured ones on average, but the seven deeper than 0.1 eV were 0.4 off and the worst 1.4; formation energies were 0.5 eV off for Schottky and Frenkel pairs, nearly all in halides, and a like calculation of neutral oxygen vacancies was 0.8 eV off."}}, "run_times": {"this_property": ["Our DFT code, r²SCAN single point (6 atoms, 108 k-points): 5 s on 4 vCPUs (AMD EPYC).", "Our DFT code, HSE06 single point with band energies (6 atoms, 250 k-points, bands at 5 k-points): 66 s on 16 vCPUs (AMD EPYC).", "Our DFT code, r²SCAN single point with band energies (6 atoms, 270 k-points, bands at 4 k-points): 5 s on 4 vCPUs (AMD EPYC).", "Our DFT code, r²SCAN DFPT Γ-point phonons, permittivity and Born charges with their ground state (6 atoms, 320 k-points, further k-points of its own for the field's response): 24 s on 16 vCPUs (AMD EPYC).", "pydefect, finite-size charge corrections, 9 runs: 2 s each on 4 vCPUs (AMD EPYC), summing to 18 s.", "Its runs, timed or not, include those on the perfect crystal, and any on an element, but not those behind its hull of competing phases."]}}